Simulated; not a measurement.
{"formula": "BaTi(PO4)2", "space_group": "P-3m1", "property": "spin–orbit splittings at the band edges", "method": {"name": "r²SCAN with spin–orbit coupling", "program": "dft", "known_error": "In our tests on 11 semiconductors with no atom heavier than tellurium, r²SCAN's split-off energies were typically 5% under the measured ones (in Carrier and Wei, arXiv:cond-mat/0403409), while its gaps are usually too narrow, and its spin splittings have had only one test against measurement (Sakano et al., arXiv:1205.3005)."}, "notes": ["The bands, and so the gap, were made self-consistent with spin–orbit coupling, with no atom moved.", "The crystal has an inversion, which with time reversal keeps every level twofold, so no band's spins are split.", "The remaining notes are on the crystal's structure and ground state.", "The gap in r²SCAN is typically 20 to 30% too narrow, by our tests."], "structure": {"cell": {"a": 5.155, "c": 7.361}, "sites": [["Ba", "1a", 0, 0, 0], ["Ti", "1b", 0, 0, 0.5], ["P", "2d", "1/3", "2/3", 0.2683], ["O", "2d", "1/3", "2/3", 0.0636], ["O", "6i", 0.1714, 0.8286, 0.3404]], "relaxed_in": "r²SCAN", "starting_structure": "a calculated one from the Alexandria database"}, "values": {"r²SCAN_gap_without_the_coupling_eV": 2.83, "r²SCAN_gap_with_the_coupling_eV": 2.82, "valence_top_at": "A", "conduction_bottom_at": "Γ", "valence_spin_splitting_meV": 0, "valence_spin_splitting_coefficient_α_eV_Å": 0, "conduction_spin_splitting_meV": 0, "conduction_spin_splitting_coefficient_α_eV_Å": 0}, "measured": ["Measured on BaTi(PO4)2 (phase not stated): band gap 3.8 eV (298 K)."], "ground_state": {"method": "r²SCAN", "program": "dft", "energy_above_hull_meV_per_atom": 18, "magnetic_order": "none"}, "notes_on_the_results": {"notes": ["Without the coupling, the valence edge at A has three levels within 11 meV. With it, the second pair of levels there lies 16 meV lower than the first, and the third 30 meV lower. The closest fit to one threefold level has a split-off energy of 20 meV. That doesn't count as a value, since the fit misses one of the levels by 5.3 meV.", "Without the coupling, the conduction edge isn't a threefold level that lies clear of the other bands, so it gets no split-off energy.", "The remaining notes are on the crystal's structure and ground state.", "The crystal lies 18 meV per atom above another structure of this formula, one from the Materials Project in space group C2/m."]}, "run_times": {"this_property": ["r²SCAN+SOC single point with band energies (12 atoms, 75 k-points, with a search for the band edges over many further k-points): 9 s on 16 vCPUs (AMD EPYC)."]}}